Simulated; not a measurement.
{"formula": "BaAl4O7", "space_group": "Pnma", "property": "point defect", "of": {"defect": "Eu on Ba's site"}, "method": {"name": "HSE06 supercell at one k-point, with the atoms held where r²SCAN left them after a search in PBEsol, and corrected for its size", "program": "VASP 6.6.1, with our DFT code for the band gap and the permittivities, and pydefect 0.10.1 for the correction", "known_error": "Levels of a 4f shell weren't checked against measurement, but in r²SCAN Eu's lay 1.1 and 2.9 eV nearer the valence band, in two crystals, than an empirical model of spectra puts them."}, "notes": ["Charges from +1 to −1 were calculated, in a supercell of 96 atoms whose images lie 9.8 Å apart. There, at one mean-value k-point, away from Γ, VASP relaxed ten defect structures with PBEsol, and then, with r²SCAN, the best at each charge that the defect held. A relaxation stops, often at its first step in the second functional, once it is predicted to gain under 4 meV more in the first or 8 meV in the second, and that gain is counted. One that runs out of steps may have up to 50 meV left. The size correction (after Kumagai and Oba) uses a static permittivity of 8.6 to 16.8 by axis.", "Where Eu has a partly filled d or f shell, its levels are less sure, since its structures and spins come from semilocal functionals, and a hybrid too can misplace such a shell. Spin–orbit coupling is left out, though it is strong in the f shell of Eu.", "Each charge's spin was set by Hund's rule. Only the nearest neighbours are listed, so longer bonds may be left out.", "The remaining notes are on the crystal's structure and ground state.", "The gap in r²SCAN is typically 20 to 30% too narrow, by our tests."], "caution": "Some of these results are doubtful; see the notes after them.", "structure": {"cell": {"a": 10.264, "b": 12.891, "c": 4.898}, "sites": [["Ba", "4c", 0.1664, 0.25, 0.2266], ["Al", "8d", 0.0922, 0.6319, 0.2937], ["Al", "8d", 0.1569, 0.0016, 0.7997], ["O", "4c", 0.3384, 0.25, 0.7082], ["O", "8d", 0.0693, 0.1162, 0.8024], ["O", "8d", 0.1097, 0.6134, 0.6454], ["O", "8d", 0.1899, 0.5312, 0.1453]], "relaxed_in": "r²SCAN", "starting_structure": "a calculated one from the Materials Project"}, "values": {"host_band_gap_eV": 6.03, "stable_charges": [1, 0], "transition_levels": [{"charges": "+1/0", "above_valence_band_eV": 2.31, "below_conduction_band_eV": 3.73}]}, "ground_state": {"method": "r²SCAN", "program": "our DFT code", "energy_above_hull_meV_per_atom": 40, "magnetic_order": "none"}, "notes_on_the_results": {"notes": ["VASP then ran HSE06 on two of the defect's structures and on the perfect cell, with the atoms held. Those are the states that were stable in r²SCAN or might become so, with any other spin that lay lowest in PBEsol but that neither of the two could hold, and the hybrid hasn't tested any other charge. The valence-band top is the perfect cell's highest level, moved by r²SCAN's step from its k-point to the true top, and the gap of 6.0 eV is HSE06's by our DFT code.", "As the Fermi level rises through the gap, the defect's charge goes from +1 to 0. (+1/0) lies 2.31 eV above the valence-band top and 3.73 eV below the conduction-band bottom. No negative state was found to be stable in the gap.", "Counting from the valence-band top, the study from r²SCAN's energies, in the same gap, has (+1/0) at 2.49 eV.", "At a charge of +1, with six unpaired electrons and 98% of the atoms' spin on one Eu, it has 5 O at 2.43 Å, where Ba had 10 O at 2.88 to 3.45 Å (of which 5 O are now 3.38 to 4.12 Å away), and lies 0.7 Å off the site. At a charge of 0, with seven unpaired electrons and 100% of the atoms' spin on one Eu, it has 5 O at 2.61 to 2.69 Å, where Ba had 10 O at 2.88 to 3.45 Å (of which 5 O are now 3.24 to 3.92 Å away), and lies 0.5 Å off the site.", "At a charge of +1, HSE06 leaves a force of 0.8 eV/Å, net of any in the perfect cell, on an atom, so that state might gain up to some tenths of an eV by relaxing.", "HSE06 often makes so wide a gap too narrow, by a few tenths of an eV or, in the widest, by over 2 eV, so levels may lie further from one edge or both than is given, and one just inside the true gap may be missed.", "The remaining notes are on the crystal's structure and ground state.", "The crystal's relaxation began in space group Pmc2_1 with 48 atoms in the primitive cell, and ended within 0.03 Å of the higher symmetry of space group Pnma.", "Another structure of this formula, one built by analogy with a form of SrAl₄O₇, in space group C2/c, lies 24 meV per atom below the crystal."]}, "run_times": {"this_property": ["Our DFT code, r²SCAN single point (48 atoms, 16 k-points): 42 s on 4 vCPUs (Intel Xeon).", "Our DFT code, r²SCAN single point (48 atoms, 72 k-points): 41 s on 16 vCPUs (Intel Xeon).", "Our DFT code, HSE06 single point with band energies (48 atoms, 8 k-points, bands at 1 k-point): 91 s on 32 vCPUs (AMD EPYC).", "Our DFT code, r²SCAN single point with band energies (48 atoms, 32 k-points, bands at 4 k-points): 15 s on 16 vCPUs (AMD EPYC).", "Our DFT code, r²SCAN DFPT Γ-point phonons, permittivity and Born charges with their ground state (48 atoms, 16 k-points, further k-points of its own for the field's response): 4.8 min on 16 vCPUs (Intel Xeon).", "pydefect, finite-size charge corrections, 10 runs: 2 to 3 s each on 4 vCPUs, summing to 23 s.", "Its runs, timed or not, include those on the perfect crystal, and the semilocal search for the defect's structures."]}}